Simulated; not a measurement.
{"material": "amorphous Hf₀.₆Si₀.₄O₂ on GaSb", "family": "amorphous insulators on silicon, germanium and other cubic channels", "design": {"channel": "GaSb", "host": "Hf", "guest": "Si", "share": 0.4, "nitrogen": 0}, "what": "one cell of amorphous Hf₀.₆Si₀.₄O₂", "formula": "Hf21O70Si14", "method": "Quenched from the melt with the learned potential PET-MAD, which also gave the vibrations, and relaxed with its cell in r²SCAN (our DFT code). The gap with vibrations is from one snapshot, so its difference from the gap at rest is noisy. A gap is at Γ. It passes over one filled level for every 20 anions, and up to as many empty ones that are spread over fewer than ten atoms. The optical permittivity is from r²SCAN in VASP.", "check_against_measurements": {"summary": "This method failed its check, against internal photoemission from one group on 12 channels and photoemission from seven groups on silicon. Between channels, a change in the insulator's conduction edge over the channel's valence edge was 0.68 eV off (root mean square), where 0.5 was allowed and predicting no change gives 0.70. A change of insulator was 0.69 eV off for electrons, against 0.64, and 0.87 for holes, against 0.92. Without silica, both were about twice as far off as predicting no change. Against internal photoemission, the conduction edges of insulators other than silica lay 0.5 eV too low on silicon, on average, and 0.5 eV too high on germanium. Barriers for holes were 0.7 eV too high on average, and Al₂O₃'s and HfO₂'s on silicon 0.9 to 2.3 eV too high. Nine of the alloy channels weren't compared, SiGe among them. The channel's gap, which the barrier for electrons subtracts, is unchecked, as are the density, the permittivity and the bonds.", "properties": {}}, "caveats": ["By our own rule, a cell is partly crystallised if its cations' strongest Bragg peak is over half a perfect crystal's. Glassy ones have 0.15 to 0.4 of it, and some lie between.", "The hybrid's gaps of these glasses can miss those of real films by about 2 eV either way. Silica's is 9.9 eV against a measured 8.9 (Afanas'ev and Stesmans, 2000)."], "quench_ps": 13.8, "partly_crystallised": false, "density_g_cm3": 6.042, "optical_permittivity_zz": 3.193, "gap_ev": {"r2scan": 5.042, "hse06": 6.182, "dielectric_dependent_pbe0": 7.584, "dielectric_dependent_pbe0_with_vibrations": 7.443}, "cations": {"Hf": {"anions_around": 6.143, "median_bond_angstrom": 2.113}, "Si": {"anions_around": 4.0, "median_bond_angstrom": 1.627}}, "largest_force_left_ev_angstrom": 0.032, "structure_from_learned_potential": {"lattice_angstrom": [[11.315, 0.0, 0.0], [0.0, 11.315, 0.0], [0.0, 0.0, 11.315]], "sites_fractional": [["Hf", 0.1609, 0.2907, 0.6243], ["O", 0.9059, 0.8597, 0.7208], ["Hf", 0.2777, 0.8157, 0.0347], ["Si", 0.0299, 0.3271, 0.8722], ["Hf", 0.748, 0.67, 0.4292], ["O", 0.3534, 0.183, 0.5301], ["O", 0.0964, 0.208, 0.9145], ["Si", 0.8526, 0.7639, 0.8137], ["Si", 0.1603, 0.9555, 0.3948], ["O", 0.6127, 0.6448, 0.5504], ["Si", 0.0334, 0.693, 0.1493], ["O", 0.5726, 0.3288, 0.1913], ["O", 0.5256, 0.1741, 0.6919], ["O", 0.714, 0.1463, 0.8062], ["O", 0.4886, 0.554, 0.2292], ["O", 0.0944, 0.2514, 0.1976], ["O", 0.6277, 0.7056, 0.0445], ["Hf", 0.3834, 0.0725, 0.1032], ["O", 0.1107, 0.6166, 0.2499], ["O", 0.2403, 0.9848, 0.0147], ["O", 0.3413, 0.6931, 0.1532], ["Hf", 0.1995, 0.2864, 0.0658], ["O", 0.6889, 0.7284, 0.2719], ["Hf", 0.6209, 0.59, 0.9004], ["Hf", 0.2958, 0.2035, 0.3611], ["O", 0.5413, 0.1301, 0.0524], ["Si", 0.4183, 0.9457, 0.3961], ["O", 0.4345, 0.8918, 0.1101], ["O", 0.2556, 0.4463, 0.0994], ["O", 0.7443, 0.3139, 0.624], ["O", 0.7721, 0.497, 0.9212], ["O", 0.0468, 0.0165, 0.4633], ["O", 0.9225, 0.6096, 0.1003], ["O", 0.9739, 0.3457, 0.586], ["Hf", 0.9533, 0.5032, 0.6801], ["O", 0.7135, 0.0006, 0.3569], ["O", 0.4704, 0.4598, 0.5214], ["Si", 0.3361, 0.4718, 0.4757], ["Hf", 0.7238, 0.3179, 0.8272], ["O", 0.7134, 0.1711, 0.2105], ["O", 0.0649, 0.6016, 0.5963], ["O", 0.3243, 0.2215, 0.1845], ["Hf", 0.5117, 0.7479, 0.1919], ["Hf", 0.8663, 0.4512, 0.0659], ["O", 0.5202, 0.9714, 0.4936], ["Hf", 0.5914, 0.785, 0.665], ["O", 0.1188, 0.1216, 0.6918], ["O", 0.4985, 0.6526, 0.7842], ["Hf", 0.0133, 0.9905, 0.6406], ["O", 0.2486, 0.663, 0.7426], ["O", 0.9196, 0.675, 0.4139], ["O", 0.9035, 0.127, 0.621], ["O", 0.4575, 0.8215, 0.3393], ["Si", 0.6636, 0.9721, 0.4843], ["Si", 0.774, 0.0377, 0.2344], ["O", 0.2893, 0.9485, 0.4604], ["O", 0.2737, 0.5939, 0.4186], ["O", 0.357, 0.7944, 0.888], ["O", 0.9541, 0.6549, 0.7974], ["O", 0.7126, 0.4887, 0.171], ["Si", 0.3734, 0.7264, 0.7642], ["O", 0.1391, 0.829, 0.3369], ["O", 0.7189, 0.2885, 0.0097], ["O", 0.8913, 0.3585, 0.2182], ["Si", 0.5706, 0.4711, 0.146], ["Hf", 0.0989, 0.7482, 0.7242], ["O", 0.8516, 0.2437, 0.4207], ["O", 0.3128, 0.1793, 0.9705], ["O", 0.9486, 0.7997, 0.1922], ["O", 0.8977, 0.3318, 0.8158], ["O", 0.736, 0.9443, 0.1357], ["Hf", 0.0187, 0.1718, 0.3269], ["O", 0.0932, 0.8225, 0.5665], ["Hf", 0.749, 0.3472, 0.3042], ["Hf", 0.7925, 0.7809, 0.1121], ["O", 0.418, 0.8009, 0.6518], ["Hf", 0.2203, 0.0775, 0.8418], ["O", 0.4135, 0.0569, 0.3015], ["Hf", 0.2874, 0.5453, 0.2338], ["O", 0.6106, 0.9443, 0.7379], ["O", 0.8493, 0.8032, 0.9488], ["O", 0.8052, 0.5475, 0.6107], ["Si", 0.863, 0.2512, 0.5675], ["O", 0.3499, 0.033, 0.7335], ["O", 0.248, 0.4295, 0.5758], ["Si", 0.6357, 0.0806, 0.708], ["O", 0.3253, 0.3902, 0.352], ["O", 0.1393, 0.2445, 0.4463], ["O", 0.7087, 0.8394, 0.5211], ["O", 0.9111, 0.062, 0.2446], ["O", 0.1227, 0.7313, 0.0452], ["O", 0.7188, 0.7145, 0.7841], ["O", 0.2967, 0.2457, 0.7399], ["Hf", 0.634, 0.4711, 0.5881], ["O", 0.1753, 0.0661, 0.3003], ["O", 0.5341, 0.4804, 0.01], ["Hf", 0.0923, 0.6875, 0.434], ["O", 0.6133, 0.4446, 0.7656], ["O", 0.6971, 0.0749, 0.5759], ["O", 0.7117, 0.4787, 0.4126], ["Si", 0.6308, 0.2237, 0.1016], ["O", 0.025, 0.3963, 0.9983], ["O", 0.125, 0.9153, 0.7857], ["Si", 0.3859, 0.156, 0.6692], ["O", 0.0992, 0.3977, 0.7686]]}, "structure_after_r2scan": {"lattice_angstrom": [[11.379, 0.403, -0.004], [0.403, 11.341, 0.086], [-0.004, 0.086, 11.219]], "sites_fractional": [["Hf", 0.1557, 0.2849, 0.6156], ["O", 0.9085, 0.8611, 0.7267], ["Hf", 0.2701, 0.8199, 0.0374], ["Si", 0.0286, 0.3196, 0.8744], ["Hf", 0.7531, 0.6651, 0.4372], ["O", 0.3272, 0.1828, 0.5258], ["O", 0.1105, 0.2072, 0.9216], ["Si", 0.8501, 0.7657, 0.8141], ["Si", 0.1604, 0.9624, 0.3933], ["O", 0.6038, 0.6476, 0.5497], ["Si", 0.0332, 0.6944, 0.1451], ["O", 0.5701, 0.3288, 0.1907], ["O", 0.5154, 0.1719, 0.6696], ["O", 0.6953, 0.1479, 0.8037], ["O", 0.4909, 0.551, 0.2297], ["O", 0.1241, 0.2704, 0.2049], ["O", 0.6312, 0.7046, 0.0471], ["Hf", 0.3916, 0.0651, 0.1019], ["O", 0.1141, 0.6199, 0.2479], ["O", 0.2355, 0.9909, 0.0235], ["O", 0.3382, 0.6962, 0.1574], ["Hf", 0.2162, 0.2935, 0.0584], ["O", 0.6905, 0.7242, 0.2737], ["Hf", 0.63, 0.595, 0.9002], ["Hf", 0.2809, 0.2089, 0.3459], ["O", 0.5494, 0.1192, 0.0649], ["Si", 0.4187, 0.9426, 0.3964], ["O", 0.4349, 0.8838, 0.106], ["O", 0.2658, 0.4522, 0.0927], ["O", 0.7419, 0.3185, 0.6268], ["O", 0.7825, 0.491, 0.9257], ["O", 0.0512, 0.0273, 0.4683], ["O", 0.9271, 0.6076, 0.1051], ["O", 0.9674, 0.3468, 0.5893], ["Hf", 0.9557, 0.5126, 0.6733], ["O", 0.7393, 0.9885, 0.3631], ["O", 0.4636, 0.4579, 0.5266], ["Si", 0.3292, 0.4689, 0.4787], ["Hf", 0.7254, 0.3124, 0.8309], ["O", 0.7136, 0.169, 0.2221], ["O", 0.0673, 0.6056, 0.5964], ["O", 0.3399, 0.2242, 0.1766], ["Hf", 0.5109, 0.7396, 0.1942], ["Hf", 0.8756, 0.4528, 0.0721], ["O", 0.5279, 0.9671, 0.4857], ["Hf", 0.5844, 0.789, 0.664], ["O", 0.1151, 0.1234, 0.6955], ["O", 0.5005, 0.6672, 0.7917], ["Hf", 0.0157, 0.9944, 0.6438], ["O", 0.2536, 0.665, 0.7426], ["O", 0.922, 0.6751, 0.4119], ["O", 0.8976, 0.1298, 0.6307], ["O", 0.4583, 0.8163, 0.3415], ["Si", 0.6721, 0.9653, 0.484], ["Si", 0.7884, 0.0363, 0.2386], ["O", 0.2898, 0.9478, 0.4594], ["O", 0.2691, 0.5954, 0.4203], ["O", 0.343, 0.8066, 0.8849], ["O", 0.9533, 0.6519, 0.7979], ["O", 0.7147, 0.4783, 0.1704], ["Si", 0.3692, 0.7351, 0.7636], ["O", 0.1374, 0.837, 0.3382], ["O", 0.7102, 0.2785, 0.0105], ["O", 0.8969, 0.3377, 0.2205], ["Si", 0.5728, 0.4683, 0.1425], ["Hf", 0.0958, 0.7473, 0.728], ["O", 0.852, 0.244, 0.4243], ["O", 0.3265, 0.1707, 0.9642], ["O", 0.9447, 0.8005, 0.1913], ["O", 0.8975, 0.2981, 0.8334], ["O", 0.7446, 0.9516, 0.1378], ["Hf", 0.0137, 0.1921, 0.3121], ["O", 0.0889, 0.8233, 0.5689], ["Hf", 0.7458, 0.3422, 0.3043], ["Hf", 0.7876, 0.7833, 0.1172], ["O", 0.4107, 0.8065, 0.6482], ["Hf", 0.2239, 0.0724, 0.843], ["O", 0.4077, 0.0527, 0.2992], ["Hf", 0.2895, 0.5458, 0.2313], ["O", 0.6037, 0.9457, 0.7369], ["O", 0.8422, 0.7993, 0.951], ["O", 0.8056, 0.5542, 0.5976], ["Si", 0.8628, 0.2552, 0.5713], ["O", 0.3518, 0.0299, 0.7289], ["O", 0.2388, 0.4246, 0.5737], ["Si", 0.6283, 0.0799, 0.703], ["O", 0.3237, 0.391, 0.3521], ["O", 0.1238, 0.2545, 0.4372], ["O", 0.7139, 0.8302, 0.5272], ["O", 0.9216, 0.0682, 0.24], ["O", 0.1198, 0.7346, 0.0404], ["O", 0.721, 0.7167, 0.7813], ["O", 0.2889, 0.2423, 0.7392], ["Hf", 0.6267, 0.4753, 0.5865], ["O", 0.1713, 0.0707, 0.2948], ["O", 0.5398, 0.4881, 0.0059], ["Hf", 0.093, 0.695, 0.4327], ["O", 0.6219, 0.456, 0.7682], ["O", 0.6988, 0.067, 0.5753], ["O", 0.7065, 0.4733, 0.4128], ["Si", 0.6299, 0.2168, 0.1068], ["O", 0.0296, 0.3956, 0.9974], ["O", 0.1259, 0.9134, 0.7865], ["Si", 0.3773, 0.153, 0.6623], ["O", 0.085, 0.3942, 0.7673]]}, "run_times": ["r²SCAN and HSE06 on the channel's crystal in our DFT code (8 atoms): 64 s on 16 vCPUs (AMD EPYC).", "melt, quench and vibrations of the glass with PET-MAD, 6 runs (105 atoms): 1,187 to 1,259 s each on 4 vCPUs (Intel Xeon).", "r²SCAN relaxation of the glass in our DFT code, 6 runs (105 atoms): 178 to 429 s each on 16 vCPUs (AMD EPYC, Intel Xeon).", "levels of the glass in our DFT code, once with HSE06 and twice with dielectric-dependent PBE0, 6 runs (105 atoms): 356 to 573 s each on 16 vCPUs (AMD EPYC, Intel Xeon).", "melt and quench of the insulator on the channel with PET-MAD, 10 runs (259 atoms): 1,084 to 1,282 s each on 16 vCPUs (AMD EPYC).", "r²SCAN relaxation of the stack in our DFT code, 10 runs (259 atoms): 357 to 1,014 s each on 16 vCPUs (AMD EPYC, Intel Xeon)."]}